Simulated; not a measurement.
{"formula": "CaPtSn2", "space_group": "P2_1/m", "property": "orbital make-up of the electronic states", "method": {"name": "r²SCAN, with Löwdin's projections of the states", "program": "our DFT code", "known_error": "In our tests on 61 crystals, our DFT code and VASP agreed within 0.05 eV on a centre and 1 point on a share nine times in ten, but another choice of orbitals often changes a share by 10 to 60% of itself, and typically moves a centre by 0.1 eV, or by 0.3 for an early metal's d and 0.7 for a metal's p."}, "notes": ["Our DFT code projects the states on free atoms' orbitals, made orthogonal by Löwdin's method, and our own script averages over energy, so counts and shares are approximate.", "A shell's centre is the mean energy of the middle 80% of its filled states, over all its element's atoms, and its marks are the means around their 10% and 90% points. Its count includes its share of the bonds, so a formally empty shell has one too.", "Energies are from the Fermi level, and states are counted down to −12 eV, or −17 for Sn 5s and Sn 5p. A shell may have gaps between its marks, so its centre is a mean and needn't be a level. Weight in a distant band can pull a mark far out, and the centre too.", "Densities of states are of both spins, and are converged to about 5%, except beside narrow peaks and in dips. Those at the Fermi level are averaged over about 0.1 eV, so beside a steep edge they take in its tail.", "The rest of the states lies in shells that aren't named, such as most elements' outer s, or in no orbital, as between the atoms. Most metals' empty p shells aren't projected on, so their neighbours' counts and shares take in part of that weight.", "The empty d shell of Ca is projected on for the shares, and not for the counts.", "The d shell of Ca is wide enough to take in part of the neighbours' states, so its weight at the Fermi level can be too high.", "These states are calculated without spin–orbit coupling, which would split Pt 5d and Sn 5p."], "caution": "The crystal's structure or ground state is in some doubt; see the notes after the results.", "structure": {"cell": {"a": 4.514, "b": 4.476, "c": 9.904, "beta": 99.06}, "sites": [["Ca", "2e", 0.1579, 0.25, 0.2296], ["Pt", "2e", 0.3068, 0.25, 0.6539], ["Sn", "2e", 0.3747, 0.25, 0.9211], ["Sn", "2e", 0.7521, 0.25, 0.5003]], "relaxed_in": "r²SCAN", "starting_structure": "a calculated one from the Alexandria database"}, "values": {"filled_shells": {"Pt 5d": {"electrons_per_atom": 9.1, "centre_eV": -3.66, "lower_mark_eV": -5.2, "upper_mark_eV": -2.1}, "Sn 5s": {"electrons_per_atom": 1.5, "centre_eV": -7.67, "lower_mark_eV": -10.1, "upper_mark_eV": -2.5}, "Sn 5p": {"electrons_per_atom": 3.0, "centre_eV": -3.07, "lower_mark_eV": -7.0, "upper_mark_eV": -0.6}}, "states_at_the_fermi_level_per_eV_per_atom": 0.39, "mean_states_per_eV_per_atom_in_ranges_from_the_fermi_level": {"−1.5 to 0 eV": 0.47, "−0.3 to 0 eV": 0.44, "0 to 0.3 eV": 0.35, "0 to 1.5 eV": 0.32}, "shares_at_the_fermi_level_percent": {"Sn 5p": 51, "Ca 3d": 18, "Pt 5d": 16, "Sn 5s": 5, "the rest": 9}, "states_at_the_fermi_level_per_eV_per_atom_of_its_element": {"Ca 3d": 0.29, "Pt 5d": 0.25, "Sn 5s": 0.043, "Sn 5p": 0.39}}, "ground_state": {"method": "r²SCAN", "program": "our DFT code", "energy_above_hull_meV_per_atom": 43, "magnetic_order": "none"}, "notes_on_the_results": {"notes": ["Within 1.5 eV of the Fermi level the density of states, per eV and atom and averaged over about 0.1 eV, is highest (0.52) at the lower end of that range. Within 1.5 eV of the Fermi level it is lowest (0.26) at the upper end of that range.", "The remaining notes are on the crystal's structure and ground state.", "Another structure of this formula, one built by analogy with a form of CaPdSn₂, in space group Cmcm, lies 36 meV per atom below the crystal."]}, "run_times": {"this_property": ["Our DFT code, r²SCAN single point with density of states, 2 runs (8 atoms, 256 k-points, 1,575-point k-mesh for the density of states): 60 to 61 s each on 16 vCPUs (Intel Xeon).", "Of these, the runs added for the analysis of the shells (methods run: r²SCAN) used 16 vCPU-minutes.", "Of these, the runs added for the analysis of the Fermi level (methods run: r²SCAN) used 16 vCPU-minutes.", "A calculation may also rest on runs that weren't added for it."]}}